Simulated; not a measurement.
{"material": "amorphous Sr₀.₈Hf₀.₂O₁.₂ on 4H-SiC", "family": "amorphous insulators on GaN and silicon carbide", "design": {"channel": "4H-SiC", "host": "Sr", "guest": "Hf", "share": 0.2, "nitrogen": 0}, "what": "one periodic stack of amorphous Sr₀.₈Hf₀.₂O₁.₂ and 4H-SiC(0001), with two interfaces", "formula": "Hf8Sr32C120H24O60Si120", "method": "Quenched from the melt with the learned potential PET-MAD, and partly relaxed in r²SCAN with the channel's inner planes held. The barriers use this stack's line-up, HSE06 edges for the channel, and dielectric-dependent PBE0 edges for the vibrating glass. The channel is two mirrored halves, whose backs are capped with hydrogen and face each other across a gap.", "check_against_measurements": {"summary": "Barriers for holes were compared with 18 photoemission values from three groups, mostly of simple oxides on GaN. A change of insulator within one group's values was 0.63 eV off, against 1.03 eV for predicting no change, but among the metal oxides alone it was hardly better than predicting no change. Barriers for electrons failed the same check (1.6 eV off, no better than no change), and oxynitrides, the interface's own dipole and the other properties are unchecked.", "properties": {"barrier for holes": {"bar": "missed, with an error in a change of 0.63 eV, where 0.5 was allowed and predicting no change gives 1.03", "least_change_taken_as_resolved": "0.65 eV"}}, "failed": {"barrier for electrons": "an error in a change of 1.63 eV, against a bar of 0.50 and 1.60 for predicting no change"}}, "known_limit": "Against 12 measured cases on GaN and SiC, ten of this method's conduction edges were within about 0.8 eV, as often high as low. MgO's was about 3 eV too low, and that of an oxide of Al and Ti 1.5 eV too high. So a change in the barrier for electrons between insulators was no better than predicting none.", "caveats": ["By our own rule, a cell is partly crystallised if its cations' strongest Bragg peak is over half a perfect crystal's. Glassy ones have 0.15 to 0.4 of it, and some lie between.", "The hybrid's gaps of these glasses can miss those of real films by about 2 eV either way. Silica's is 9.9 eV against a measured 8.9 (Afanas'ev and Stesmans, 2000), and MgO's barriers on GaN are 2.3 eV for holes and 0.1 for electrons, against a measured 1.2 and 2.8 (Supardan and colleagues, 2019)."], "quench_ps": 13.8, "partly_crystallised": false, "strongest_bragg_peak_of_the_cations": 0.455, "barriers_ev": {"electrons": 0.804, "holes": 0.877}, "r2scan_gap_at_one_k_point_ev": 0.102, "largest_force_left_ev_angstrom": 0.252, "structure_from_learned_potential": {"lattice_angstrom": [[9.228, 5.328, 0.0], [-9.228, 5.328, 0.0], [0.0, 0.0, 48.701]], "sites_fractional": [["Si", 0.9967, 0.5015, 0.5634], ["Si", 0.1763, 0.8402, 0.5623], ["Si", 0.0038, 0.0011, 0.5531], ["Si", 0.1649, 0.3275, 0.5639], ["Si", 0.3237, 0.6586, 0.5651], ["Si", 0.3389, 0.1665, 0.5622], ["Si", 0.4954, 0.5005, 0.5639], ["Si", 0.6707, 0.8315, 0.5658], ["Si", 0.5035, 0.0037, 0.5656], ["Si", 0.6675, 0.3473, 0.5643], ["Si", 0.8404, 0.6744, 0.5635], ["Si", 0.8381, 0.1725, 0.5655], ["C", 0.1656, 0.668, 0.5501], ["C", 0.3411, 0.0028, 0.5492], ["C", 0.1714, 0.1675, 0.5489], ["C", 0.3287, 0.4971, 0.5503], ["C", 0.5007, 0.832, 0.5532], ["C", 0.4991, 0.3366, 0.5497], ["C", 0.6684, 0.6676, 0.551], ["C", 0.8345, 0.0017, 0.5511], ["C", 0.6698, 0.1725, 0.5525], ["C", 0.8348, 0.5061, 0.5496], ["C", 0.0062, 0.8355, 0.5486], ["C", 0.0015, 0.3343, 0.5507], ["Si", 0.1668, 0.6666, 0.5114], ["Si", 0.3358, 0.0005, 0.5109], ["Si", 0.1686, 0.1681, 0.5099], ["Si", 0.3322, 0.4998, 0.5116], ["Si", 0.4996, 0.8326, 0.5126], ["Si", 0.5004, 0.3342, 0.5113], ["Si", 0.6661, 0.6661, 0.5118], ["Si", 0.832, 0.0002, 0.5108], ["Si", 0.6671, 0.1682, 0.5124], ["Si", 0.833, 0.5007, 0.5113], ["Si", 0.0009, 0.8323, 0.5098], ["Si", 0.0001, 0.334, 0.5117], ["C", 0.1667, 0.5, 0.4982], ["C", 0.3333, 0.8333, 0.4982], ["C", 0.1667, 1.0, 0.4982], ["C", 0.3333, 0.3333, 0.4982], ["C", 0.5, 0.6667, 0.4982], ["C", 0.5, 0.1667, 0.4982], ["C", 0.6667, 0.5, 0.4982], ["C", 0.8333, 0.8333, 0.4982], ["C", 0.6667, 1.0, 0.4982], ["C", 0.8333, 0.3333, 0.4982], ["C", 0.0, 0.6667, 0.4982], ["C", 0.0, 0.1667, 0.4982], ["Si", 0.1667, 0.5, 0.4593], ["Si", 0.3333, 0.8333, 0.4593], ["Si", 0.1667, 1.0, 0.4593], ["Si", 0.3333, 0.3333, 0.4593], ["Si", 0.5, 0.6667, 0.4593], ["Si", 0.5, 0.1667, 0.4593], ["Si", 0.6667, 0.5, 0.4593], ["Si", 0.8333, 0.8333, 0.4593], ["Si", 0.6667, 1.0, 0.4593], ["Si", 0.8333, 0.3333, 0.4593], ["Si", 0.0, 0.6667, 0.4593], ["Si", 0.0, 0.1667, 0.4593], ["C", 0.1667, 0.6667, 0.4464], ["C", 0.3333, 0.0, 0.4464], ["C", 0.1667, 0.1667, 0.4464], ["C", 0.3333, 0.5, 0.4464], ["C", 0.5, 0.8333, 0.4464], ["C", 0.5, 0.3333, 0.4464], ["C", 0.6667, 0.6667, 0.4464], ["C", 0.8333, 0.0, 0.4464], ["C", 0.6667, 0.1667, 0.4464], ["C", 0.8333, 0.5, 0.4464], ["C", 0.0, 0.8333, 0.4464], ["C", 0.0, 0.3333, 0.4464], ["Si", 0.1667, 0.6667, 0.4076], ["Si", 0.3333, 0.0, 0.4076], ["Si", 0.1667, 0.1667, 0.4076], ["Si", 0.3333, 0.5, 0.4076], ["Si", 0.5, 0.8333, 0.4076], ["Si", 0.5, 0.3333, 0.4076], ["Si", 0.6667, 0.6667, 0.4076], ["Si", 0.8333, 0.0, 0.4076], ["Si", 0.6667, 0.1667, 0.4076], ["Si", 0.8333, 0.5, 0.4076], ["Si", 0.0, 0.8333, 0.4076], ["Si", 0.0, 0.3333, 0.4076], ["C", 1.0, 0.5, 0.3948], ["C", 0.1667, 0.8333, 0.3948], ["C", 0.0, 0.0, 0.3948], ["C", 0.1667, 0.3333, 0.3948], ["C", 0.3333, 0.6667, 0.3948], ["C", 0.3333, 0.1667, 0.3948], ["C", 0.5, 0.5, 0.3948], ["C", 0.6667, 0.8333, 0.3948], ["C", 0.5, 1.0, 0.3948], ["C", 0.6667, 0.3333, 0.3948], ["C", 0.8333, 0.6667, 0.3948], ["C", 0.8333, 0.1667, 0.3948], ["Si", 1.0, 0.5, 0.3559], ["Si", 0.1667, 0.8333, 0.3559], ["Si", 0.0, 0.0, 0.3559], ["Si", 0.1667, 0.3333, 0.3559], ["Si", 0.3333, 0.6667, 0.3559], ["Si", 0.3333, 0.1667, 0.3559], ["Si", 0.5, 0.5, 0.3559], ["Si", 0.6667, 0.8333, 0.3559], ["Si", 0.5, 1.0, 0.3559], ["Si", 0.6667, 0.3333, 0.3559], ["Si", 0.8333, 0.6667, 0.3559], ["Si", 0.8333, 0.1667, 0.3559], ["C", 0.1667, 0.6667, 0.343], ["C", 0.3333, 0.0, 0.343], ["C", 0.1667, 0.1667, 0.343], ["C", 0.3333, 0.5, 0.343], ["C", 0.5, 0.8333, 0.343], ["C", 0.5, 0.3333, 0.343], ["C", 0.6667, 0.6667, 0.343], ["C", 0.8333, 0.0, 0.343], ["C", 0.6667, 0.1667, 0.343], ["C", 0.8333, 0.5, 0.343], ["C", 0.0, 0.8333, 0.343], ["C", 0.0, 0.3333, 0.343], ["H", 0.1667, 0.6667, 0.321], ["H", 0.3333, 0.0, 0.321], ["H", 0.1667, 0.1667, 0.321], ["H", 0.3333, 0.5, 0.321], ["H", 0.5, 0.8333, 0.321], ["H", 0.5, 0.3333, 0.321], ["H", 0.6667, 0.6667, 0.321], ["H", 0.8333, 0.0, 0.321], ["H", 0.6667, 0.1667, 0.321], ["H", 0.8333, 0.5, 0.321], ["H", 0.0, 0.8333, 0.321], ["H", 0.0, 0.3333, 0.321], ["Si", 0.004, 0.4967, 0.9987], ["Si", 0.1653, 0.8395, 0.0068], ["Si", 0.9944, 0.0026, 0.997], ["Si", 0.1632, 0.3321, 0.0089], ["Si", 0.3342, 0.6702, 0.008], ["Si", 0.3337, 0.1762, 0.9964], ["Si", 0.501, 0.5055, 0.9976], ["Si", 0.6649, 0.8335, 0.9992], ["Si", 0.4903, 0.9921, 0.9985], ["Si", 0.6657, 0.3327, 0.9963], ["Si", 0.8331, 0.6655, 0.9986], ["Si", 0.8289, 0.1628, 0.9996], ["C", 0.1659, 0.6702, 0.0131], ["C", 0.3319, 0.0062, 0.0124], ["C", 0.1648, 0.1656, 0.0126], ["C", 0.3315, 0.501, 0.0135], ["C", 0.4996, 0.8338, 0.0144], ["C", 0.5006, 0.3374, 0.0113], ["C", 0.6667, 0.6672, 0.0124], ["C", 0.8312, 0.9989, 0.013], ["C", 0.6601, 0.1627, 0.0114], ["C", 0.8359, 0.4983, 0.0114], ["C", 0.9977, 0.8366, 0.0125], ["C", 0.9966, 0.3315, 0.0143], ["Si", 0.1658, 0.6671, 0.053], ["Si", 0.3344, 0.0029, 0.0518], ["Si", 0.1661, 0.1654, 0.0519], ["Si", 0.3344, 0.5003, 0.0532], ["Si", 0.5013, 0.8345, 0.0528], ["Si", 0.5013, 0.3345, 0.0503], ["Si", 0.6671, 0.6661, 0.051], ["Si", 0.8329, 0.9995, 0.0512], ["Si", 0.6651, 0.166, 0.0505], ["Si", 0.8325, 0.4986, 0.0505], ["Si", 0.9986, 0.8341, 0.0519], ["Si", 0.9978, 0.3323, 0.0528], ["C", 0.1667, 0.5, 0.0645], ["C", 0.3333, 0.8333, 0.0645], ["C", 0.1667, 1.0, 0.0645], ["C", 0.3333, 0.3333, 0.0645], ["C", 0.5, 0.6667, 0.0645], ["C", 0.5, 0.1667, 0.0645], ["C", 0.6667, 0.5, 0.0645], ["C", 0.8333, 0.8333, 0.0645], ["C", 0.6667, 1.0, 0.0645], ["C", 0.8333, 0.3333, 0.0645], ["C", 0.0, 0.6667, 0.0645], ["C", 0.0, 0.1667, 0.0645], ["Si", 0.1667, 0.5, 0.1034], ["Si", 0.3333, 0.8333, 0.1034], ["Si", 0.1667, 1.0, 0.1034], ["Si", 0.3333, 0.3333, 0.1034], ["Si", 0.5, 0.6667, 0.1034], ["Si", 0.5, 0.1667, 0.1034], ["Si", 0.6667, 0.5, 0.1034], ["Si", 0.8333, 0.8333, 0.1034], ["Si", 0.6667, 1.0, 0.1034], ["Si", 0.8333, 0.3333, 0.1034], ["Si", 0.0, 0.6667, 0.1034], ["Si", 0.0, 0.1667, 0.1034], ["C", 0.1667, 0.6667, 0.1164], ["C", 0.3333, 0.0, 0.1164], ["C", 0.1667, 0.1667, 0.1164], ["C", 0.3333, 0.5, 0.1164], ["C", 0.5, 0.8333, 0.1164], ["C", 0.5, 0.3333, 0.1164], ["C", 0.6667, 0.6667, 0.1164], ["C", 0.8333, 0.0, 0.1164], ["C", 0.6667, 0.1667, 0.1164], ["C", 0.8333, 0.5, 0.1164], ["C", 0.0, 0.8333, 0.1164], ["C", 0.0, 0.3333, 0.1164], ["Si", 0.1667, 0.6667, 0.1551], ["Si", 0.3333, 0.0, 0.1551], ["Si", 0.1667, 0.1667, 0.1551], ["Si", 0.3333, 0.5, 0.1551], ["Si", 0.5, 0.8333, 0.1551], ["Si", 0.5, 0.3333, 0.1551], ["Si", 0.6667, 0.6667, 0.1551], ["Si", 0.8333, 0.0, 0.1551], ["Si", 0.6667, 0.1667, 0.1551], ["Si", 0.8333, 0.5, 0.1551], ["Si", 0.0, 0.8333, 0.1551], ["Si", 0.0, 0.3333, 0.1551], ["C", 1.0, 0.5, 0.1679], ["C", 0.1667, 0.8333, 0.1679], ["C", 0.0, 0.0, 0.1679], ["C", 0.1667, 0.3333, 0.1679], ["C", 0.3333, 0.6667, 0.1679], ["C", 0.3333, 0.1667, 0.1679], ["C", 0.5, 0.5, 0.1679], ["C", 0.6667, 0.8333, 0.1679], ["C", 0.5, 1.0, 0.1679], ["C", 0.6667, 0.3333, 0.1679], ["C", 0.8333, 0.6667, 0.1679], ["C", 0.8333, 0.1667, 0.1679], ["Si", 1.0, 0.5, 0.2068], ["Si", 0.1667, 0.8333, 0.2068], ["Si", 0.0, 0.0, 0.2068], ["Si", 0.1667, 0.3333, 0.2068], ["Si", 0.3333, 0.6667, 0.2068], ["Si", 0.3333, 0.1667, 0.2068], ["Si", 0.5, 0.5, 0.2068], ["Si", 0.6667, 0.8333, 0.2068], ["Si", 0.5, 1.0, 0.2068], ["Si", 0.6667, 0.3333, 0.2068], ["Si", 0.8333, 0.6667, 0.2068], ["Si", 0.8333, 0.1667, 0.2068], ["C", 0.1667, 0.6667, 0.2198], ["C", 0.3333, 0.0, 0.2198], ["C", 0.1667, 0.1667, 0.2198], ["C", 0.3333, 0.5, 0.2198], ["C", 0.5, 0.8333, 0.2198], ["C", 0.5, 0.3333, 0.2198], ["C", 0.6667, 0.6667, 0.2198], ["C", 0.8333, 0.0, 0.2198], ["C", 0.6667, 0.1667, 0.2198], ["C", 0.8333, 0.5, 0.2198], ["C", 0.0, 0.8333, 0.2198], ["C", 0.0, 0.3333, 0.2198], ["H", 0.1667, 0.6667, 0.2417], ["H", 0.3333, 0.0, 0.2417], ["H", 0.1667, 0.1667, 0.2417], ["H", 0.3333, 0.5, 0.2417], ["H", 0.5, 0.8333, 0.2417], ["H", 0.5, 0.3333, 0.2417], ["H", 0.6667, 0.6667, 0.2417], ["H", 0.8333, 0.0, 0.2417], ["H", 0.6667, 0.1667, 0.2417], ["H", 0.8333, 0.5, 0.2417], ["H", 0.0, 0.8333, 0.2417], ["H", 0.0, 0.3333, 0.2417], ["Sr", 0.9484, 0.0202, 0.6182], ["O", 0.2114, 0.38, 0.6683], ["O", 0.666, 0.379, 0.5968], ["O", 0.1903, 0.8612, 0.5952], ["Sr", 0.068, 0.2655, 0.9438], ["O", 0.3009, 0.844, 0.651], ["Sr", 0.0956, 0.4977, 0.7466], ["Sr", 0.8944, 0.0415, 0.7528], ["O", 0.6678, 0.3337, 0.9632], ["O", 0.8475, 0.1674, 0.5989], ["O", 0.1432, 0.8458, 0.804], ["O", 0.9828, 0.0345, 0.8392], ["Sr", 0.5774, 0.5895, 0.8697], ["O", 0.1228, 0.4901, 0.8526], ["Hf", 0.5403, 0.9455, 0.8718], ["O", 0.2864, 0.1366, 0.8278], ["Sr", 0.7447, 0.1666, 0.6988], ["O", 0.5799, 0.9077, 0.7056], ["O", 0.9145, 0.5522, 0.765], ["O", 0.9056, 0.0779, 0.6668], ["Sr", 0.7799, 0.805, 0.933], ["O", 0.8503, 0.6804, 0.9664], ["O", 0.5133, 0.2629, 0.7918], ["Sr", 0.446, 0.5881, 0.7711], ["O", 0.6785, 0.0969, 0.8464], ["O", 0.927, 0.3464, 0.9074], ["Sr", 0.6467, 0.0969, 0.9363], ["O", 0.2486, 0.1775, 0.7031], ["O", 0.5, 0.0082, 0.6001], ["Sr", 0.8984, 0.6307, 0.8085], ["O", 0.8694, 0.6902, 0.6655], ["Sr", 0.2975, 0.0646, 0.8747], ["O", 0.3555, 0.8984, 0.8536], ["Sr", 0.1011, 0.4266, 0.6268], ["O", 0.0005, 0.2572, 0.7198], ["O", 0.1534, 0.2889, 0.5968], ["Sr", 0.0371, 0.6936, 0.6263], ["O", 0.9822, 0.4976, 0.5963], ["Hf", 0.1227, 0.4867, 0.8928], ["O", 0.7177, 0.3941, 0.7038], ["Sr", 0.1649, 0.9273, 0.6871], ["O", 0.4645, 0.3163, 0.8697], ["Sr", 0.4149, 0.0118, 0.8049], ["Sr", 0.6785, 0.5956, 0.6258], ["Sr", 0.3055, 0.6809, 0.8255], ["O", 0.3555, 0.6937, 0.7367], ["O", 0.9933, 0.0119, 0.9645], ["Sr", 0.3155, 0.1957, 0.7524], ["O", 0.345, 0.9741, 0.7492], ["O", 0.7096, 0.5759, 0.9098], ["Hf", 0.4936, 0.9141, 0.7443], ["O", 0.2615, 0.4462, 0.9132], ["O", 0.4926, 0.4349, 0.7404], ["Sr", 0.6816, 0.3593, 0.7539], ["O", 0.1567, 0.0183, 0.642], ["O", 0.4534, 0.9496, 0.9671], ["O", 0.4775, 0.5207, 0.9658], ["O", 0.048, 0.4969, 0.9675], ["Sr", 0.3915, 0.7093, 0.9373], ["Hf", 0.3313, 0.0145, 0.6259], ["Sr", 0.3407, 0.3161, 0.629], ["O", 0.885, 0.8512, 0.7906], ["Sr", 0.4923, 0.3701, 0.9303], ["O", 0.0761, 0.6629, 0.7068], ["O", 0.1602, 0.6602, 0.9117], ["O", 0.5315, 0.8627, 0.7826], ["O", 0.6827, 0.1178, 0.7463], ["Hf", 0.0794, 0.9965, 0.8094], ["O", 0.2967, 0.6364, 0.5982], ["Hf", 0.8944, 0.545, 0.686], ["Hf", 0.4788, 0.3411, 0.8268], ["O", 0.1101, 0.1453, 0.7812], ["O", 0.5383, 0.6405, 0.6634], ["Sr", 0.1412, 0.3208, 0.8208], ["O", 0.3356, 0.1572, 0.5952], ["Sr", 0.4835, 0.4019, 0.6932], ["O", 0.5475, 0.7823, 0.8502], ["O", 0.9672, 0.9267, 0.7193], ["Hf", 0.0864, 0.2036, 0.6897], ["Sr", 0.3528, 0.6862, 0.6886], ["O", 0.6443, 0.8365, 0.9671], ["O", 0.9171, 0.4318, 0.6571], ["Sr", 0.9003, 0.5401, 0.9337], ["Sr", 0.7097, 0.2434, 0.6261], ["O", 0.5307, 0.1079, 0.8956], ["O", 0.8467, 0.1772, 0.9674], ["Sr", 0.7587, 0.8308, 0.688], ["O", 0.6925, 0.8384, 0.5993], ["O", 0.2031, 0.5036, 0.788], ["O", 0.8712, 0.7122, 0.596], ["Sr", 0.717, 0.3156, 0.8701], ["Sr", 0.4863, 0.791, 0.6255], ["O", 0.3242, 0.1866, 0.9643], ["O", 0.4126, 0.4783, 0.8216], ["O", 0.6922, 0.4814, 0.8365], ["O", 0.5889, 0.8707, 0.9081], ["Sr", 0.7341, 0.9328, 0.8195], ["Sr", 0.0585, 0.8, 0.7509], ["O", 0.474, 0.1878, 0.6479], ["O", 0.4811, 0.5029, 0.5969]]}, "structure_after_r2scan": {"lattice_angstrom": [[9.228, 5.328, 0.0], [-9.228, 5.328, 0.0], [0.0, 0.0, 48.701]], "sites_fractional": [["Si", 0.9974, 0.5011, 0.5632], ["Si", 0.1743, 0.8368, 0.5622], ["Si", 0.0029, 0.9998, 0.5532], ["Si", 0.165, 0.3265, 0.5631], ["Si", 0.3246, 0.6575, 0.5645], ["Si", 0.336, 0.1631, 0.5623], ["Si", 0.4948, 0.4985, 0.5632], ["Si", 0.6703, 0.8302, 0.5651], ["Si", 0.5018, 0.0007, 0.5653], ["Si", 0.6668, 0.3429, 0.564], ["Si", 0.8388, 0.6719, 0.5632], ["Si", 0.838, 0.1709, 0.565], ["C", 0.1654, 0.6666, 0.5498], ["C", 0.339, 0.0003, 0.5492], ["C", 0.1703, 0.1655, 0.5485], ["C", 0.3289, 0.496, 0.5497], ["C", 0.5003, 0.8307, 0.5526], ["C", 0.4978, 0.3333, 0.5497], ["C", 0.6676, 0.6656, 0.5506], ["C", 0.8339, 0.0005, 0.5505], ["C", 0.6688, 0.1697, 0.5522], ["C", 0.8337, 0.5036, 0.5496], ["C", 0.0048, 0.8342, 0.5487], ["C", 0.0012, 0.3337, 0.5504], ["Si", 0.1669, 0.6665, 0.5114], ["Si", 0.3355, 0.0001, 0.5111], ["Si", 0.1684, 0.1676, 0.5098], ["Si", 0.3321, 0.4996, 0.5114], ["Si", 0.4995, 0.8322, 0.5126], ["Si", 0.5, 0.3333, 0.5114], ["Si", 0.6661, 0.6657, 0.5118], ["Si", 0.8322, 0.0001, 0.5106], ["Si", 0.6671, 0.1678, 0.5124], ["Si", 0.8329, 0.5004, 0.5114], ["Si", 0.0009, 0.8323, 0.5099], ["Si", 0.0002, 0.3341, 0.5117], ["C", 0.1667, 0.5, 0.4982], ["C", 0.3333, 0.8333, 0.4982], ["C", 0.1667, 1.0, 0.4982], ["C", 0.3333, 0.3333, 0.4982], ["C", 0.5, 0.6667, 0.4982], ["C", 0.5, 0.1667, 0.4982], ["C", 0.6667, 0.5, 0.4982], ["C", 0.8333, 0.8333, 0.4982], ["C", 0.6667, 1.0, 0.4982], ["C", 0.8333, 0.3333, 0.4982], ["C", 0.0, 0.6667, 0.4982], ["C", 0.0, 0.1667, 0.4982], ["Si", 0.1667, 0.5, 0.4593], ["Si", 0.3333, 0.8333, 0.4593], ["Si", 0.1667, 1.0, 0.4593], ["Si", 0.3333, 0.3333, 0.4593], ["Si", 0.5, 0.6667, 0.4593], ["Si", 0.5, 0.1667, 0.4593], ["Si", 0.6667, 0.5, 0.4593], ["Si", 0.8333, 0.8333, 0.4593], ["Si", 0.6667, 1.0, 0.4593], ["Si", 0.8333, 0.3333, 0.4593], ["Si", 0.0, 0.6667, 0.4593], ["Si", 0.0, 0.1667, 0.4593], ["C", 0.1667, 0.6667, 0.4464], ["C", 0.3333, 0.0, 0.4464], ["C", 0.1667, 0.1667, 0.4464], ["C", 0.3333, 0.5, 0.4464], ["C", 0.5, 0.8333, 0.4464], ["C", 0.5, 0.3333, 0.4464], ["C", 0.6667, 0.6667, 0.4464], ["C", 0.8333, 0.0, 0.4464], ["C", 0.6667, 0.1667, 0.4464], ["C", 0.8333, 0.5, 0.4464], ["C", 0.0, 0.8333, 0.4464], ["C", 0.0, 0.3333, 0.4464], ["Si", 0.1667, 0.6667, 0.4076], ["Si", 0.3333, 0.0, 0.4076], ["Si", 0.1667, 0.1667, 0.4076], ["Si", 0.3333, 0.5, 0.4076], ["Si", 0.5, 0.8333, 0.4076], ["Si", 0.5, 0.3333, 0.4076], ["Si", 0.6667, 0.6667, 0.4076], ["Si", 0.8333, 0.0, 0.4076], ["Si", 0.6667, 0.1667, 0.4076], ["Si", 0.8333, 0.5, 0.4076], ["Si", 0.0, 0.8333, 0.4076], ["Si", 0.0, 0.3333, 0.4076], ["C", 1.0, 0.5, 0.3948], ["C", 0.1667, 0.8333, 0.3948], ["C", 0.0, 0.0, 0.3948], ["C", 0.1667, 0.3333, 0.3948], ["C", 0.3333, 0.6667, 0.3948], ["C", 0.3333, 0.1667, 0.3948], ["C", 0.5, 0.5, 0.3948], ["C", 0.6667, 0.8333, 0.3948], ["C", 0.5, 1.0, 0.3948], ["C", 0.6667, 0.3333, 0.3948], ["C", 0.8333, 0.6667, 0.3948], ["C", 0.8333, 0.1667, 0.3948], ["Si", 1.0, 0.5, 0.3559], ["Si", 0.1667, 0.8333, 0.3559], ["Si", 0.0, 0.0, 0.3559], ["Si", 0.1667, 0.3333, 0.3559], ["Si", 0.3333, 0.6667, 0.3559], ["Si", 0.3333, 0.1667, 0.3559], ["Si", 0.5, 0.5, 0.3559], ["Si", 0.6667, 0.8333, 0.3559], ["Si", 0.5, 1.0, 0.3559], ["Si", 0.6667, 0.3333, 0.3559], ["Si", 0.8333, 0.6667, 0.3559], ["Si", 0.8333, 0.1667, 0.3559], ["C", 0.1667, 0.6667, 0.343], ["C", 0.3333, 0.0, 0.343], ["C", 0.1667, 0.1667, 0.343], ["C", 0.3333, 0.5, 0.343], ["C", 0.5, 0.8333, 0.343], ["C", 0.5, 0.3333, 0.343], ["C", 0.6667, 0.6667, 0.343], ["C", 0.8333, 0.0, 0.343], ["C", 0.6667, 0.1667, 0.343], ["C", 0.8333, 0.5, 0.343], ["C", 0.0, 0.8333, 0.343], ["C", 0.0, 0.3333, 0.343], ["H", 0.1667, 0.6667, 0.321], ["H", 0.3333, 0.0, 0.321], ["H", 0.1667, 0.1667, 0.321], ["H", 0.3333, 0.5, 0.321], ["H", 0.5, 0.8333, 0.321], ["H", 0.5, 0.3333, 0.321], ["H", 0.6667, 0.6667, 0.321], ["H", 0.8333, 0.0, 0.321], ["H", 0.6667, 0.1667, 0.321], ["H", 0.8333, 0.5, 0.321], ["H", 0.0, 0.8333, 0.321], ["H", 0.0, 0.3333, 0.321], ["Si", 0.0066, 0.4977, 0.9988], ["Si", 0.166, 0.839, 0.0064], ["Si", 0.9925, 0.9979, 0.9971], ["Si", 0.1627, 0.3314, 0.0086], ["Si", 0.3337, 0.6698, 0.0079], ["Si", 0.3314, 0.1744, 0.9965], ["Si", 0.502, 0.5046, 0.997], ["Si", 0.6655, 0.8339, 0.9986], ["Si", 0.4895, 0.9913, 0.9981], ["Si", 0.6653, 0.3299, 0.9961], ["Si", 0.8348, 0.6626, 0.998], ["Si", 0.8303, 0.1631, 0.9991], ["C", 0.166, 0.6704, 0.0136], ["C", 0.332, 0.0062, 0.0122], ["C", 0.163, 0.1642, 0.0124], ["C", 0.3322, 0.5004, 0.0131], ["C", 0.4999, 0.8334, 0.014], ["C", 0.5003, 0.3363, 0.0108], ["C", 0.6679, 0.667, 0.0116], ["C", 0.831, 0.9984, 0.0128], ["C", 0.6608, 0.1615, 0.0111], ["C", 0.8356, 0.4961, 0.0112], ["C", 0.9975, 0.834, 0.0123], ["C", 0.9966, 0.3312, 0.0142], ["Si", 0.1657, 0.6673, 0.0531], ["Si", 0.3342, 0.0027, 0.0516], ["Si", 0.1653, 0.1652, 0.0518], ["Si", 0.3347, 0.5003, 0.0531], ["Si", 0.5013, 0.8343, 0.0525], ["Si", 0.5013, 0.3344, 0.05], ["Si", 0.6675, 0.666, 0.0505], ["Si", 0.8328, 0.9993, 0.051], ["Si", 0.6649, 0.1653, 0.0502], ["Si", 0.8327, 0.4981, 0.0503], ["Si", 0.9985, 0.8336, 0.0517], ["Si", 0.9974, 0.3318, 0.0527], ["C", 0.1667, 0.5, 0.0645], ["C", 0.3333, 0.8333, 0.0645], ["C", 0.1667, 1.0, 0.0645], ["C", 0.3333, 0.3333, 0.0645], ["C", 0.5, 0.6667, 0.0645], ["C", 0.5, 0.1667, 0.0645], ["C", 0.6667, 0.5, 0.0645], ["C", 0.8333, 0.8333, 0.0645], ["C", 0.6667, 1.0, 0.0645], ["C", 0.8333, 0.3333, 0.0645], ["C", 0.0, 0.6667, 0.0645], ["C", 0.0, 0.1667, 0.0645], ["Si", 0.1667, 0.5, 0.1034], ["Si", 0.3333, 0.8333, 0.1034], ["Si", 0.1667, 1.0, 0.1034], ["Si", 0.3333, 0.3333, 0.1034], ["Si", 0.5, 0.6667, 0.1034], ["Si", 0.5, 0.1667, 0.1034], ["Si", 0.6667, 0.5, 0.1034], ["Si", 0.8333, 0.8333, 0.1034], ["Si", 0.6667, 1.0, 0.1034], ["Si", 0.8333, 0.3333, 0.1034], ["Si", 0.0, 0.6667, 0.1034], ["Si", 0.0, 0.1667, 0.1034], ["C", 0.1667, 0.6667, 0.1164], ["C", 0.3333, 0.0, 0.1164], ["C", 0.1667, 0.1667, 0.1164], ["C", 0.3333, 0.5, 0.1164], ["C", 0.5, 0.8333, 0.1164], ["C", 0.5, 0.3333, 0.1164], ["C", 0.6667, 0.6667, 0.1164], ["C", 0.8333, 0.0, 0.1164], ["C", 0.6667, 0.1667, 0.1164], ["C", 0.8333, 0.5, 0.1164], ["C", 0.0, 0.8333, 0.1164], ["C", 0.0, 0.3333, 0.1164], ["Si", 0.1667, 0.6667, 0.1551], ["Si", 0.3333, 0.0, 0.1551], ["Si", 0.1667, 0.1667, 0.1551], ["Si", 0.3333, 0.5, 0.1551], ["Si", 0.5, 0.8333, 0.1551], ["Si", 0.5, 0.3333, 0.1551], ["Si", 0.6667, 0.6667, 0.1551], ["Si", 0.8333, 0.0, 0.1551], ["Si", 0.6667, 0.1667, 0.1551], ["Si", 0.8333, 0.5, 0.1551], ["Si", 0.0, 0.8333, 0.1551], ["Si", 0.0, 0.3333, 0.1551], ["C", 1.0, 0.5, 0.1679], ["C", 0.1667, 0.8333, 0.1679], ["C", 0.0, 0.0, 0.1679], ["C", 0.1667, 0.3333, 0.1679], ["C", 0.3333, 0.6667, 0.1679], ["C", 0.3333, 0.1667, 0.1679], ["C", 0.5, 0.5, 0.1679], ["C", 0.6667, 0.8333, 0.1679], ["C", 0.5, 1.0, 0.1679], ["C", 0.6667, 0.3333, 0.1679], ["C", 0.8333, 0.6667, 0.1679], ["C", 0.8333, 0.1667, 0.1679], ["Si", 1.0, 0.5, 0.2068], ["Si", 0.1667, 0.8333, 0.2068], ["Si", 0.0, 0.0, 0.2068], ["Si", 0.1667, 0.3333, 0.2068], ["Si", 0.3333, 0.6667, 0.2068], ["Si", 0.3333, 0.1667, 0.2068], ["Si", 0.5, 0.5, 0.2068], ["Si", 0.6667, 0.8333, 0.2068], ["Si", 0.5, 1.0, 0.2068], ["Si", 0.6667, 0.3333, 0.2068], ["Si", 0.8333, 0.6667, 0.2068], ["Si", 0.8333, 0.1667, 0.2068], ["C", 0.1667, 0.6667, 0.2198], ["C", 0.3333, 0.0, 0.2198], ["C", 0.1667, 0.1667, 0.2198], ["C", 0.3333, 0.5, 0.2198], ["C", 0.5, 0.8333, 0.2198], ["C", 0.5, 0.3333, 0.2198], ["C", 0.6667, 0.6667, 0.2198], ["C", 0.8333, 0.0, 0.2198], ["C", 0.6667, 0.1667, 0.2198], ["C", 0.8333, 0.5, 0.2198], ["C", 0.0, 0.8333, 0.2198], ["C", 0.0, 0.3333, 0.2198], ["H", 0.1667, 0.6667, 0.2417], ["H", 0.3333, 0.0, 0.2417], ["H", 0.1667, 0.1667, 0.2417], ["H", 0.3333, 0.5, 0.2417], ["H", 0.5, 0.8333, 0.2417], ["H", 0.5, 0.3333, 0.2417], ["H", 0.6667, 0.6667, 0.2417], ["H", 0.8333, 0.0, 0.2417], ["H", 0.6667, 0.1667, 0.2417], ["H", 0.8333, 0.5, 0.2417], ["H", 0.0, 0.8333, 0.2417], ["H", 0.0, 0.3333, 0.2417], ["Sr", 0.9454, 0.0156, 0.6188], ["O", 0.1755, 0.3133, 0.6642], ["O", 0.6647, 0.3681, 0.5967], ["O", 0.1848, 0.8517, 0.5952], ["Sr", 0.071, 0.2386, 0.9434], ["O", 0.3045, 0.8316, 0.6497], ["Sr", 0.0994, 0.4583, 0.745], ["Sr", 0.9045, 0.017, 0.7517], ["O", 0.6654, 0.3275, 0.9631], ["O", 0.8475, 0.165, 0.5982], ["O", 0.1426, 0.8071, 0.8], ["O", 0.9755, 0.9978, 0.836], ["Sr", 0.5976, 0.5501, 0.8667], ["O", 0.1129, 0.454, 0.8506], ["Hf", 0.5455, 0.8986, 0.8703], ["O", 0.2843, 0.0887, 0.8276], ["Sr", 0.7453, 0.1223, 0.6985], ["O", 0.5625, 0.8649, 0.7029], ["O", 0.919, 0.51, 0.7647], ["O", 0.8803, 0.0311, 0.6664], ["Sr", 0.7657, 0.7724, 0.933], ["O", 0.8544, 0.6686, 0.9657], ["O", 0.5077, 0.2093, 0.7905], ["Sr", 0.4447, 0.5393, 0.7697], ["O", 0.6784, 0.0517, 0.8446], ["O", 0.925, 0.3175, 0.906], ["Sr", 0.6485, 0.0548, 0.936], ["O", 0.2614, 0.1549, 0.7024], ["O", 0.4961, 0.0024, 0.5995], ["Sr", 0.9355, 0.568, 0.8111], ["O", 0.8316, 0.6326, 0.6674], ["Sr", 0.3079, 0.0184, 0.8743], ["O", 0.361, 0.848, 0.8519], ["Sr", 0.1054, 0.424, 0.6258], ["O", 1.0, 0.2177, 0.7177], ["O", 0.1543, 0.2868, 0.5956], ["Sr", 0.0293, 0.6891, 0.6277], ["O", 0.9855, 0.4998, 0.5961], ["Hf", 0.1177, 0.4573, 0.891], ["O", 0.722, 0.3423, 0.7038], ["Sr", 0.2071, 0.9111, 0.6902], ["O", 0.4745, 0.2737, 0.8681], ["Sr", 0.4087, 0.9604, 0.8045], ["Sr", 0.6735, 0.5729, 0.6248], ["Sr", 0.3229, 0.6317, 0.8241], ["O", 0.3584, 0.6423, 0.7347], ["O", 0.9891, 0.9991, 0.9645], ["Sr", 0.3224, 0.1567, 0.7512], ["O", 0.3383, 0.9276, 0.7415], ["O", 0.7104, 0.5487, 0.9091], ["Hf", 0.4858, 0.8642, 0.7424], ["O", 0.2569, 0.4197, 0.9119], ["O", 0.5073, 0.3958, 0.7399], ["Sr", 0.6844, 0.3155, 0.7544], ["O", 0.1453, 0.987, 0.6441], ["O", 0.4496, 0.9482, 0.9666], ["O", 0.4805, 0.52, 0.9648], ["O", 0.0599, 0.5035, 0.9679], ["Sr", 0.3775, 0.6782, 0.9362], ["Hf", 0.3244, 0.0031, 0.6258], ["Sr", 0.3403, 0.3143, 0.6289], ["O", 0.8906, 0.8224, 0.7858], ["Sr", 0.4917, 0.3547, 0.9311], ["O", 0.0755, 0.6344, 0.7055], ["O", 0.1551, 0.6341, 0.9085], ["O", 0.5087, 0.8068, 0.7823], ["O", 0.6811, 0.0594, 0.7465], ["Hf", 0.0771, 0.9554, 0.8076], ["O", 0.3002, 0.6347, 0.5973], ["Hf", 0.8893, 0.5083, 0.6864], ["Hf", 0.4803, 0.2925, 0.8255], ["O", 0.1199, 0.1096, 0.7803], ["O", 0.517, 0.6003, 0.6607], ["Sr", 0.1387, 0.2765, 0.8209], ["O", 0.3253, 0.147, 0.5953], ["Sr", 0.4933, 0.361, 0.6919], ["O", 0.5616, 0.7406, 0.8487], ["O", 0.9802, 0.923, 0.7139], ["Hf", 0.0745, 0.1415, 0.689], ["Sr", 0.3407, 0.6418, 0.6869], ["O", 0.6464, 0.8399, 0.9663], ["O", 0.9201, 0.4196, 0.6549], ["Sr", 0.8958, 0.5117, 0.9338], ["Sr", 0.7047, 0.2292, 0.6264], ["O", 0.5357, 0.059, 0.8939], ["O", 0.8525, 0.1804, 0.9668], ["Sr", 0.746, 0.7901, 0.687], ["O", 0.6931, 0.8381, 0.5983], ["O", 0.1974, 0.4555, 0.7873], ["O", 0.8677, 0.7063, 0.5958], ["Sr", 0.7183, 0.2681, 0.8694], ["Sr", 0.4883, 0.7833, 0.6254], ["O", 0.3143, 0.184, 0.9643], ["O", 0.4141, 0.4305, 0.8202], ["O", 0.6996, 0.4314, 0.8335], ["O", 0.5862, 0.8255, 0.9074], ["Sr", 0.7317, 0.8932, 0.8159], ["Sr", 0.0399, 0.7574, 0.7505], ["O", 0.4676, 0.1789, 0.6476], ["O", 0.4799, 0.4994, 0.596]]}, "definitions": "The barrier for holes is the channel's valence edge less the insulator's, and that for electrons is the insulator's conduction edge less the channel's. By our own rule, the glass's valence edge passes over one filled level for every 20 anions, which in oxides usually puts it 0.2 to 0.7 eV under the highest, and with nitrogen can put it further. Its conduction edge passes over up to as many empty levels that are spread over fewer than ten atoms.", "run_times": ["r²SCAN and HSE06 on the channel's crystal (8 atoms): 8 s on 16 vCPUs (Intel Xeon).", "melt, quench and vibrations of the glass with PET-MAD, 6 runs (99 atoms): 2,639 to 2,759 s each on 4 vCPUs (AMD EPYC).", "r²SCAN relaxation of the glass in the DFT code, 6 runs (99 atoms): 403 to 711 s each on 16 vCPUs (AMD EPYC).", "levels of the glass in the DFT code, once with HSE06 and twice with dielectric-dependent PBE0, 6 runs (99 atoms): 349 to 619 s each on 16 vCPUs (AMD EPYC).", "melt and quench of the insulator on the channel with PET-MAD, 10 runs (268 atoms): 705 to 1,721 s each on 16 vCPUs (AMD EPYC, Intel Xeon).", "r²SCAN relaxation of the stack in the DFT code, 10 runs (364 atoms): 323 to 505 s each on 16 vCPUs (AMD EPYC, Intel Xeon)."]}